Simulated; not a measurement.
{"material": "amorphous SiO₂/largely crystalline HfO₂ with an oxide layer of 75% Mg and 25% Ca", "family": "dipole layers between amorphous silica and largely crystalline hafnia", "design": {"dopant": "Mg", "codopant": "Ca", "share": 25}, "added_cations_1e14_per_cm2": {"Ca": 1.81, "Mg": 5.44}, "method": "Learned potentials made this structure. NEP89 quenched the two films, and PET-MAD relaxed them, and then, with every mass set to 25 u, melted the middle of the stack at 5000 K, held it at 3200 K for 4.5 ps, cooled it to 1400 K in 9 ps and then to 100 K, and relaxed it. r²SCAN at 500 eV (PAW, Γ point, dipole correction) then relaxed it for up to 12 steps, towards 0.12 eV/Å. Atoms tagged 0 stayed where the potentials put them, and those tagged 2 moved as one body. The undoped stacks' and crystalline oxides' values were calculated beforehand in the DFT code, with the same PAW files. A threshold shift is the vacuum step of a blank, which is the same stack with a layer of HfO₂, less this stack's.", "check_against_measurements": "This method missed its check: for six elements, differences between mean shifts were 0.32 V off, where 0.25 was allowed and predicting no change gives 0.44. That supports a large change's direction, and not its size. The other quantities are unchecked. No measured shift was compared for Ca.", "limits": "There is no silicon channel, gate metal or fixed charge, and the layer was put at the interface by hand. The potentials have no explicit long-range electrostatics. PET-MAD's energies favour large dipoles more than r²SCAN's do, so it probably exaggerates differences between layers. The slab's free faces can set its gap. The melt's height is fixed by an assumed volume for each oxide, which the added thickness mostly repeats.", "note": "This is one small glass. Its step scatters from glass to glass by 0.6 to 1.2 V, depending on the layer, so only the mean of many is a prediction. A state's shares are as the DFT code divides it among the atoms, and another division would give other shares.", "zero_of_the_shifts": "The blank only adds HfO₂ to HfO₂, which should shift nothing, yet its vacuum step lies 0.26 ± 0.05 V from that of the stack with no layer, for an unknown cause. So the zero of these shifts is unsure by about that much, and those from the blank were mostly more negative than the measured ones.", "threshold_shift_of_all_cells_V": {"mean": -0.391, "standard_error": 0.074, "cells": 128, "mean_from_the_stack_with_no_layer": -0.126}, "r2SCAN": {"vacuum_step_hafnia_less_silica_eV": 0.485, "slab_gap_eV": 3.415, "highest_filled_state_shares": {"O": 0.95, "Si": 0.0, "Hf": 0.05, "Mg": 0.0, "Ca": 0.0}, "lowest_empty_state_shares": {"O": 0.61, "Si": 0.37, "Hf": 0.0, "Mg": 0.0, "Ca": 0.02}, "threshold_shift_V": -2.413, "largest_force_left_eV_per_angstrom": 0.096, "dopants": {"Ca": {"effective_coordination_number": 4.22, "oxygen_bond_angstrom": 2.272, "share_of_its_oxygens_on_Si": 0.78, "share_of_its_oxygens_on_Hf": 0.33}, "Mg": {"effective_coordination_number": 4.59, "oxygen_bond_angstrom": 2.042, "share_of_its_oxygens_on_Si": 0.36, "share_of_its_oxygens_on_Hf": 0.73}}, "Si_O_Si_bridges": 41, "oxygens_on_one_Si": 13, "O_O_bonds": 0}, "structure_from_the_learned_potentials": {"cell_angstrom": [10.5, 10.5, 28.0], "elements": "O O O O Si O O Si Si Si O O Si O O O O Si Si O O O O O Si Si O Si O O O O O Si Si Si O Si Si Si Si O O O O O O Si O O O O O O O O O O Si Si Si O O Si O O Si O O O Si O O O O O Hf O O Hf O O O O Hf O O O O O O O Hf O Hf O Hf O O Hf O O Hf Hf Hf Hf O Hf Hf O O Hf O O Hf O O O O O O Hf Hf O Hf O O O O O Hf Hf Hf O O Hf O Hf O O Hf O O O Mg Ca O O Mg O O Mg O Mg Mg O Ca O Mg O", "tags": "1011010000011000100100010110010101111111100011011001010111101110100100012111122221221221111122111222111211122112121221212111211212122222122112221111111111111111", "positions_angstrom": [[9.492, 4.122, 15.379], [8.428, 9.501, 7.369], [0.756, 2.058, 9.839], [8.262, 8.59, 14.207], [6.46, 1.243, 5.893], [8.978, 6.1, 13.751], [7.334, 5.438, 5.61], [0.918, 10.482, 6.407], [5.293, 10.36, 8.138], [8.407, 6.592, 6.068], [3.147, 2.494, 5.976], [3.732, 4.233, 14.67], [9.962, 4.844, 14.026], [2.041, 4.934, 5.946], [6.105, 4.55, 7.86], [6.341, 0.931, 7.485], [5.249, 0.128, 9.73], [0.314, 2.493, 8.22], [7.405, 8.448, 8.065], [1.856, 10.197, 10.042], [0.814, 1.424, 7.13], [8.409, 8.034, 5.238], [5.873, 8.886, 7.676], [4.67, 5.046, 10.177], [0.693, 5.272, 6.814], [1.92, 1.255, 13.866], [5.48, 1.714, 11.951], [3.574, 0.929, 6.021], [9.287, 2.164, 8.613], [5.423, 2.695, 9.413], [3.861, 0.274, 7.497], [1.214, 10.497, 14.487], [2.281, 0.068, 5.509], [0.662, 9.425, 9.235], [4.089, 6.392, 10.929], [2.118, 4.174, 14.966], [2.215, 4.61, 16.563], [1.154, 6.469, 9.659], [9.576, 1.372, 9.996], [8.304, 3.107, 12.221], [6.575, 8.17, 11.043], [7.872, 6.982, 7.56], [10.147, 10.115, 5.459], [5.003, 0.852, 5.223], [1.061, 5.176, 14.17], [2.675, 6.701, 10.158], [0.218, 3.897, 7.479], [4.946, 1.582, 10.472], [3.325, 1.834, 10.439], [9.927, 5.966, 6.043], [1.153, 6.205, 8.042], [7.633, 7.176, 11.875], [7.592, 0.254, 5.233], [0.201, 5.429, 10.36], [3.555, 4.084, 7.987], [9.84, 10.314, 9.745], [5.238, 7.49, 10.455], [7.637, 4.038, 11.167], [1.951, 1.151, 10.746], [6.264, 4.364, 6.228], [7.768, 7.191, 13.581], [0.405, 7.957, 9.771], [8.853, 1.664, 11.383], [4.898, 4.13, 8.9], [7.487, 2.463, 13.507], [6.743, 2.852, 5.778], [3.355, 4.049, 6.361], [3.987, 6.377, 12.49], [0.94, 9.397, 7.611], [4.732, 4.597, 5.673], [8.635, 9.6, 5.76], [7.519, 8.421, 9.684], [4.568, 9.411, 20.962], [0.7, 0.543, 18.811], [5.886, 7.586, 18.528], [5.86, 4.123, 18.331], [9.614, 4.23, 17.466], [7.337, 0.665, 22.721], [2.039, 9.409, 20.755], [0.797, 2.411, 22.344], [7.337, 7.667, 22.733], [6.263, 7.003, 14.131], [7.337, 4.16, 22.727], [4.894, 4.165, 22.77], [4.409, 0.667, 17.379], [4.894, 7.659, 22.772], [4.573, 2.413, 20.956], [8.411, 7.49, 19.243], [0.128, 2.376, 17.234], [8.381, 4.202, 19.166], [3.202, 4.268, 18.944], [5.644, 9.529, 16.805], [6.042, 2.412, 22.35], [9.816, 9.411, 20.964], [4.239, 4.003, 16.984], [3.071, 9.575, 17.053], [7.092, 2.456, 18.7], [4.895, 0.664, 22.772], [7.288, 5.92, 20.772], [6.041, 9.411, 22.353], [1.559, 2.69, 14.553], [0.632, 7.646, 19.047], [5.366, 1.773, 14.02], [0.792, 5.912, 22.346], [1.663, 2.375, 18.623], [1.775, 9.349, 18.65], [3.233, 0.56, 19.13], [3.454, 7.662, 21.241], [6.037, 5.912, 22.353], [0.591, 4.155, 18.97], [4.765, 5.929, 16.54], [8.701, 7.663, 21.255], [3.08, 2.227, 17.201], [7.287, 9.413, 20.768], [6.958, 5.929, 18.677], [4.571, 5.914, 20.953], [10.15, 4.165, 22.774], [6.126, 0.039, 14.359], [2.09, 7.665, 22.719], [8.1, 2.747, 17.064], [9.817, 5.915, 20.96], [1.73, 5.8, 18.59], [9.6, 7.625, 17.672], [5.878, 0.87, 18.659], [3.457, 4.163, 21.238], [8.509, 0.861, 19.035], [1.45, 1.299, 12.24], [2.044, 2.414, 20.755], [3.136, 7.505, 18.669], [2.091, 4.159, 22.712], [4.462, 7.866, 17.071], [3.459, 0.662, 21.239], [8.705, 4.164, 21.253], [10.15, 0.663, 22.773], [9.82, 2.415, 20.96], [0.796, 9.409, 22.345], [0.428, 9.203, 16.979], [8.708, 0.663, 21.25], [2.09, 0.66, 22.709], [8.241, 5.989, 17.18], [9.646, 0.496, 17.343], [2.041, 5.918, 20.76], [10.148, 7.66, 22.777], [7.293, 2.418, 20.766], [7.384, 9.671, 15.726], [8.105, 10.494, 13.101], [0.248, 6.001, 17.176], [8.786, 0.611, 15.47], [4.455, 6.143, 14.366], [5.294, 2.283, 16.063], [3.535, 1.092, 13.903], [8.495, 2.475, 15.222], [9.678, 3.718, 12.859], [5.23, 8.789, 13.763], [2.016, 9.097, 15.442], [3.767, 8.036, 15.027], [8.563, 5.768, 10.285], [6.294, 9.335, 12.073], [6.915, 9.399, 18.753], [8.366, 9.273, 17.359]]}, "structure_after_r2SCAN": {"cell_angstrom": [10.5, 10.5, 28.0], "elements": "O O O O Si O O Si Si Si O O Si O O O O Si Si O O O O O Si Si O Si O O O O O Si Si Si O Si Si Si Si O O O O O O Si O O O O O O O O O O Si Si Si O O Si O O Si O O O Si O O O O O Hf O O Hf O O O O Hf O O O O O O O Hf O Hf O Hf O O Hf O O Hf Hf Hf Hf O Hf Hf O O Hf O O Hf O O O O O O Hf Hf O Hf O O O O O Hf Hf Hf O O Hf O Hf O O Hf O O O Mg Ca O O Mg O O Mg O Mg Mg O Ca O Mg O", "tags": "1011010000011000100100010110010101111111100011011001010111101110100100012111122221221221111122111222111211122112121221212111211212122222122112221111111111111111", "positions_angstrom": [[9.537, 3.821, 15.113], [8.428, 9.501, 7.369], [0.76, 2.002, 9.814], [8.265, 8.356, 13.959], [6.46, 1.243, 5.893], [9.028, 5.874, 13.503], [7.334, 5.438, 5.61], [0.918, 10.482, 6.407], [5.293, 10.36, 8.138], [8.407, 6.592, 6.068], [3.147, 2.494, 5.976], [3.727, 3.965, 14.256], [9.992, 4.592, 13.794], [2.041, 4.934, 5.946], [6.105, 4.55, 7.86], [6.341, 0.931, 7.485], [5.222, 0.102, 9.719], [0.314, 2.493, 8.22], [7.405, 8.448, 8.065], [1.923, 10.147, 9.96], [0.814, 1.424, 7.13], [8.409, 8.034, 5.238], [5.873, 8.886, 7.676], [4.624, 4.963, 10.226], [0.693, 5.272, 6.814], [1.896, 1.009, 13.744], [5.575, 1.638, 11.867], [3.574, 0.929, 6.021], [9.287, 2.164, 8.613], [5.358, 2.658, 9.351], [3.861, 0.274, 7.497], [1.256, 10.241, 14.413], [2.281, 0.068, 5.509], [0.698, 9.37, 9.224], [4.167, 6.428, 10.796], [2.158, 3.93, 14.71], [2.293, 4.365, 16.294], [1.2, 6.44, 9.657], [9.574, 1.288, 9.947], [8.206, 2.907, 12.116], [6.582, 8.021, 10.892], [7.872, 6.982, 7.56], [10.147, 10.115, 5.459], [5.003, 0.852, 5.223], [1.089, 4.924, 13.908], [2.723, 6.719, 10.112], [0.218, 3.897, 7.479], [4.928, 1.557, 10.442], [3.311, 1.807, 10.52], [9.927, 5.966, 6.043], [1.153, 6.205, 8.042], [7.559, 6.956, 11.714], [7.592, 0.254, 5.233], [0.334, 5.333, 10.358], [3.555, 4.084, 7.987], [9.879, 10.253, 9.68], [5.332, 7.366, 10.1], [7.512, 3.849, 11.085], [1.945, 1.072, 10.72], [6.264, 4.364, 6.228], [7.775, 6.937, 13.417], [0.44, 7.912, 9.787], [8.749, 1.487, 11.279], [4.898, 4.13, 8.9], [7.483, 2.255, 13.432], [6.743, 2.852, 5.778], [3.355, 4.049, 6.361], [4.228, 6.661, 12.358], [0.94, 9.397, 7.611], [4.732, 4.597, 5.673], [8.635, 9.6, 5.76], [7.59, 8.479, 9.664], [4.533, 8.977, 20.704], [0.649, 0.094, 18.545], [5.867, 7.195, 18.317], [5.814, 3.726, 18.203], [9.566, 3.849, 17.22], [7.302, 0.23, 22.464], [2.004, 8.975, 20.498], [0.762, 1.977, 22.086], [7.301, 7.233, 22.476], [6.327, 6.68, 14.052], [7.301, 3.726, 22.47], [4.858, 3.731, 22.513], [4.342, 0.283, 17.175], [4.858, 7.225, 22.515], [4.537, 1.979, 20.699], [8.391, 7.045, 18.982], [0.027, 1.95, 16.97], [8.363, 3.791, 18.916], [3.168, 3.866, 18.718], [5.597, 9.139, 16.604], [6.007, 1.978, 22.093], [9.78, 8.976, 20.707], [4.229, 3.635, 16.892], [3.038, 9.168, 16.844], [7.085, 2.055, 18.436], [4.86, 0.23, 22.515], [7.253, 5.486, 20.515], [6.005, 8.977, 22.096], [1.541, 2.444, 14.411], [0.589, 7.222, 18.793], [5.321, 1.535, 13.922], [0.756, 5.478, 22.089], [1.571, 1.934, 18.384], [1.738, 8.909, 18.42], [3.179, 0.143, 18.882], [3.418, 7.227, 20.984], [6.001, 5.478, 22.096], [0.569, 3.738, 18.681], [4.805, 5.525, 16.344], [8.666, 7.229, 20.997], [2.994, 1.855, 16.984], [7.251, 8.979, 20.511], [6.925, 5.526, 18.434], [4.536, 5.479, 20.696], [10.114, 3.731, 22.517], [6.023, -0.225, 14.204], [2.055, 7.231, 22.462], [7.982, 2.503, 16.765], [9.782, 5.481, 20.703], [1.685, 5.401, 18.346], [9.552, 7.193, 17.41], [5.827, 0.499, 18.416], [3.422, 3.729, 20.981], [8.473, 0.457, 18.717], [1.3, 1.077, 12.16], [2.008, 1.98, 20.498], [3.107, 7.094, 18.454], [2.055, 3.724, 22.455], [4.444, 7.466, 16.886], [3.423, 0.228, 20.981], [8.669, 3.73, 20.996], [10.115, 0.229, 22.516], [9.784, 1.981, 20.703], [0.76, 8.975, 22.088], [0.405, 8.747, 16.705], [8.672, 0.229, 20.993], [2.055, 0.225, 22.452], [8.192, 5.588, 16.912], [9.644, 0.017, 17.068], [2.005, 5.484, 20.502], [10.112, 7.226, 22.52], [7.257, 1.983, 20.509], [7.293, 9.323, 15.502], [7.971, 10.286, 12.932], [0.217, 5.591, 16.92], [8.74, 0.252, 15.234], [4.51, 5.821, 14.215], [5.216, 1.969, 15.928], [3.503, 0.87, 13.618], [8.615, 2.129, 15.033], [9.652, 3.534, 12.577], [5.059, 8.378, 13.492], [1.973, 8.713, 15.25], [3.711, 7.63, 14.869], [8.684, 5.506, 10.398], [6.186, 9.108, 11.953], [6.873, 9.016, 18.504], [8.325, 8.849, 17.09]]}, "run_times": ["melt and quench of 2 cells with the learned potential PET-MAD, 64 runs (160 atoms): 2,763 to 6,867 s each on 4 vCPUs (AMD EPYC).", "r²SCAN relaxation, 128 runs (160 atoms): 96 to 1,149 s each on 16 vCPUs (AMD EPYC, Intel Xeon).", "HSE06 single point, 4 runs (160 atoms): 396 to 776 s each on 16 vCPUs (AMD EPYC, Intel Xeon)."]}